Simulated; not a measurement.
{"formula": "Rb2LiNpS4", "space_group": "P2/m", "property": "refractive index and optical absorption", "method": {"name": "r²SCAN+rVV10 by independent particles, moved to HSE06's gap, without excitons, local fields, phonons or spin–orbit coupling", "program": "dft", "known_error": "We have no test on magnets, and in our tests on 54 other crystals with direct gaps over 1.2 eV, it missed the refractive index measured below the gap by 3% on average."}, "notes": ["In a magnet one shift for all transitions is crude, and those within an ion's own shell, which colour many such crystals, are missing. With Np, spin–orbit coupling could lower the edge by anything from almost nothing to about 1.2 eV, and no value from this spectrum is corrected for that. If p, d or f levels of Np form a band edge, spin–orbit coupling mixes them, which can brighten a weak or forbidden transition, though not one that parity forbids, and can shrink the spread between polarisations. r²SCAN+rVV10 misplaces the f levels of Np, so the transitions from or to them are unreliable.", "Spin–orbit coupling, which is left out, splits a partly filled f shell, and may change the gap and this spectrum markedly.", "The onsets share the error of HSE06's gap. We have no test on such magnets, and in our tests on four magnetic dioxides of actinides HSE06 missed the measured gap by 0.3 eV on average.", "The remaining notes are on the crystal's structure and ground state.", "A partly filled 5f shell has several states in r²SCAN, and a calculation can end in one that is up to 0.1 eV per atom above the lowest, with another gap and another ranking of the magnetic orders.", "The ground state's moments on neptunium are the spins alone, without the orbital moments that spin–orbit coupling brings. The real moments on neptunium, and their order, may be quite different, or they may vanish.", "r²SCAN puts the filled 5f levels of neptunium too high and the empty ones too low, so the real gap may be much wider than r²SCAN's.", "With spin–orbit coupling a gap in r²SCAN+rVV10 is usually too narrow, so it needn't be nearer the real one than the gap without.", "r²SCAN+rVV10 can choose the wrong magnetic order, or give one to a crystal that really has none."], "structure": {"cell": {"a": 6.665, "b": 4.093, "c": 7.873, "beta": 106.92}, "sites": [["Rb", "1a", 0, 0, 0], ["Rb", "1e", 0.5, 0.5, 0], ["Li", "1f", 0, 0.5, 0.5], ["Np", "1g", 0.5, 0, 0.5], ["S", "2m", 0.2539, 0, 0.6873], ["S", "2n", 0.2744, 0.5, 0.311]], "relaxed_in": "r²SCAN+rVV10", "starting_structure": "a calculated one from the Alexandria database"}, "values": {"refractive_index_at_long_wavelengths": 2.35, "electronic_permittivity": 5.54, "refractive_index_at_589_nm": 3.44, "refractive_index_at_589_nm_by_polarisation": {"at 47° from c": 2.34, "at 31° from a": 3.08, "along b": 4.89}, "birefringence_at_long_wavelengths": 0.373, "birefringence_at_589_nm": 2.547, "abbe_number": null, "onset_of_direct_absorption_at_1_per_μm_eV": 1.85, "onset_above_band_gap_eV": 0.19, "onset_of_direct_absorption_at_10_per_μm_eV": 2.09, "direct_absorption_at_589_nm_per_μm": 18, "efficiency_of_an_ideal_solar_cell_0.5_μm_thick_by_direct_absorption_percent": 22.3}, "ground_state": {"method": "r²SCAN+rVV10", "program": "dft", "energy_above_hull_meV_per_atom": 99, "magnetic_order": "antiferromagnetic"}, "notes_on_the_results": {"notes": ["Every transition is moved up by 0.80 eV, which makes the least direct gap 1.67 eV, as in HSE06. That is also its band gap, to within 0.02 eV.", "The transition across r²SCAN+rVV10's least direct gap is forbidden or nearly so: its Kane energy 2|p|²/m is under 0.01 eV. No transition at that point up to 3.0 eV higher has a mean Kane energy of 1 eV.", "Some polarisation reaches 1 per μm at 1.82 eV, and at 2.17 eV all of them do, a spread of 0.35 eV. The first polarisation lies along b and the last at 41° from a, 90° apart. In between, the strongest absorption falls back to 1.4 per μm, at 2.02 eV.", "Up to 9 eV, the mean ε₂, smoothed by 0.1 eV, has 5 peaks, of which the lowest in energy and the most prominent are 3.9 at 2.2 eV, 4.5 at 4.3 eV, 3.8 at 6.0 eV and 3.9 at 7.8 eV.", "Light of 589 nm lies above the direct gap, so the index there is the real part of a complex one, which we haven't tested and which can change fast with the wavelength. The mean index doesn't rise from 656 nm to 486, where it is 2.75 and 2.31, so it has no Abbe number.", "The mean indices, the absorption, its onsets and the efficiency are from n and k averaged over the three principal polarisations, whose permittivities are the eigenvalues of the complex tensor. The electronic permittivity is the mean of those eigenvalues in the static limit, and so needn't be the mean index squared. At 589 nm the three polarisations have indices of 2.36, 3.06 and 4.89, and coefficients 4πk/λ of 1.3, 5.4 and 47 per μm. The principal polarisations aren't all linear here, so their indices differ from those of linear ones, which give the birefringence. The onsets that are given for single polarisations are for linear ones, which needn't be these. Where the polarisations differ much, a real film or powder can be far from their mean, depending on its grains' size and orientation.", "Sunlight (AM1.5G) offers 23.6 mA/cm² above the band gap of 1.66 eV, of which a film 500 nm thick on a mirror, with no reflection at its front, absorbs 17.9. With only the radiative loss of a perfect absorber with that gap, a film's efficiency would be 22.3%."]}, "run_times": {"this_property": ["HSE06 single point with band energies, 2 runs (16 atoms, 18 k-points, bands at 7 k-points, spin-polarised): 11 to 29 min each on 16 vCPUs (Intel Xeon).", "PBEsol+U single point, with its SCF unconverged (16 atoms, 8 k-points, spin-polarised): 34 s on 4 vCPUs (Intel Xeon).", "PBEsol+U single point, 2 runs (16 atoms, 8 k-points, spin-polarised): 14 to 41 s each on 4 vCPUs (Intel Xeon).", "PBEsol+U search for the lowest filling of the orbitals (16 atoms, 8 k-points, spin-polarised, light settings): 3.4 min on 4 vCPUs (Intel Xeon).", "r²SCAN+rVV10 single point with independent-particle optics, 2 runs (16 atoms, 100 k-points, spin-polarised): 60 s (1 k-point for the optics, 49 empty bands) and 16 min (99 empty bands, k·p interpolation between the k-points) on 16 vCPUs (Intel Xeon).", "Together these used 15 vCPU-hours."]}}